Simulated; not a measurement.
{"formula": "Ta2Ni2Ir", "space_group": "P4/mbm", "property": "relaxed structure and formation energy", "method": {"name": "r²SCAN", "program": "dft", "known_error": "On alloys and other crystals with few anions or none in our tests, it missed measured formation enthalpies by 0.05 eV per atom and volumes by 1.5% on average. Its competing phases and elements may have used any of our builds. Put on one zero, their energies agreed within 0.13 meV per atom in nine of ten, but about one magnetic run in fifty ended in another state."}, "notes": ["A learned potential took the relaxation's first steps, and DFT finished it. No distortion of lower symmetry was looked for, except any that an order of spins or orbitals brings, so the crystal may be unstable against one.", "The values with spin–orbit coupling rest on a further run, with no atom moved. All the others leave it out.", "The hull is built from a list of measured and predicted phases of these elements, in the same method. Most of those were relaxed by a learned potential and then loosely by DFT, which in a few left the potential's cell as it was.", "In our tests the cohesive energies of 22 transition metals missed by 0.4 eV per atom on average, and a compound carries its elements' errors in proportion.", "The states at the Fermi level are averaged over about 0.1 eV.", "The formation energy is relative to bcc Ta, ferromagnetic fcc Ni and fcc Ir.", "Our list of phases has no other structure of this formula, so none was compared."], "structure": {"cell": {"a": 6.708, "c": 3.107}, "sites": [["Ta", "4g", 0.1767, 0.6767, 0], ["Ni", "4h", 0.3759, 0.8759, 0.5], ["Ir", "2b", 0, 0, 0.5]], "relaxed_in": "r²SCAN", "before_relaxation": {"source": "a calculated one from the Alexandria database", "space_group": "P4/mbm", "cell": {"a": 6.759, "c": 3.14}, "sites": [["Ta", "4g", 0.1765, 0.6765, 0], ["Ni", "4h", 0.3757, 0.8757, 0.5], ["Ir", "2b", 0, 0, 0.5]]}}, "values": {"formation_energy_eV_per_atom": -0.458, "energy_above_hull_meV_per_atom": 21, "cohesive_energy_eV_per_atom": 6.93, "band_gap_eV": 0.0, "states_at_fermi_level_per_eV_per_atom": 0.32, "unenhanced_sommerfeld_coefficient_mJ_per_K2_per_mol_of_atoms": 0.75, "density_g_per_cm3": 15.95, "volume_Å3_per_atom": 13.98, "magnetic_order": "none", "formation_energy_with_spin_orbit_eV_per_atom": -0.468, "band_gap_with_spin_orbit_eV": 0.0, "states_at_fermi_level_with_spin_orbit_per_eV_per_atom": 0.33, "dimensions_of_bonding": 3, "is_polar": false, "nearest_neighbours_Å": {"Ni–Ni": 2.35, "Ta–Ni": 2.45, "Ni–Ir": 2.66}, "neighbours": {"Ta": "6 Ni (2 at 2.45 and 4 at 2.57 Å), 4 Ir at 2.92 Å and 2 Ta at 3.11 Å", "Ni": "1 Ni at 2.35 Å, 6 Ta (2 at 2.45 and 4 at 2.57 Å) and 2 Ir at 2.66 Å", "Ir": "4 Ni at 2.66 Å, 8 Ta at 2.92 Å and 2 Ir at 3.11 Å"}, "lowest_mixture_of_other_formulas": [{"formula": "TaNi2Ir", "space_group": "Cmcm", "share_of_atoms": 0.5, "formation_energy_eV_per_atom": -0.496, "structure_is_from": "OQMD"}, {"formula": "Ta3Ir", "space_group": "Pm-3n", "share_of_atoms": 0.3, "formation_energy_eV_per_atom": -0.542, "structure_is_by_analogy": true}, {"formula": "TaNi3", "space_group": "I4/mmm", "share_of_atoms": 0.2, "formation_energy_eV_per_atom": -0.341, "structure_is_from": "the Materials Project"}], "energy_above_that_mixture_meV_per_atom": 21}, "notes_on_the_results": {"notes": ["No lower state came from starting with parallel spins."]}, "run_times": {"relaxation_and_ground_state": ["The learned potential PET-OMat, first guess at the structure, which DFT may not use (10 atoms): 11 s on 4 vCPUs (AMD EPYC).", "r²SCAN single point, 5 runs (10 atoms): from 9 s (216 k-points, light settings) to 18 s (648 k-points) on 4 vCPUs (AMD EPYC), summing to 70 s.", "r²SCAN relaxation (10 atoms, 256 k-points, 5 steps): 20 s on 4 vCPUs (AMD EPYC).", "r²SCAN single point with band energies (10 atoms, 350 k-points, bands at 168 k-points): 10 s on 16 vCPUs (AMD EPYC).", "r²SCAN single point with density of states (10 atoms, 250 k-points, 2,000-point k-mesh for the density of states): 9 s on 16 vCPUs (AMD EPYC).", "r²SCAN+SOC single point with density of states (10 atoms, 250 k-points, 2,000-point k-mesh for the density of states): 37 s on 16 vCPUs (AMD EPYC).", "Together these used 22 vCPU-minutes."]}}